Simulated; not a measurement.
{"subject": "A step of wet etching: the Si–N bond of Si(OH)₃–NHSi(NH₂)₃, attacked in water by H₃PO₄, with 3 further water molecules", "context": "The cluster is a free molecule that stands for one site of silicon nitride, with no lattice to hold it. The etchant is met in hot phosphoric acid. Clusters and etchants are crossed systematically, so this needn't be a workable etch, and one step's rate isn't a film's etch rate.", "cluster_smiles": "N[Si](N)(N)[NH:2][Si:1](O)(O)O", "etchant_smiles": "[OH:3]P(O)(O)=O", "numbered_atoms": "1 is the centre, 2 leaves it, and 3 or an atom like it attacks. Protons on N, O, S and halogens are free to move, so the names are of the starting forms.", "total_charge": 0, "method": {"search": "A learned potential (OrbMol-v2), with a correction for the solvent that we fitted to DFT, searched at random for the complexes, intermediates and saddles, with protons passing directly or by way of the other molecules. It kept only paths on which the named etchant breaks the named bond, though a water may bind the centre too, and which leave the cluster's other bonds whole. So an attack by another of the molecules, on another bond or on a capping group may be faster. Most of that search ran on a quicker network that we taught to copy the potential, which then refined the lowest. All structures are closed shells, so no path by way of radicals, or of the solid's own electrons and holes, was searched.", "structures_and_vibrations": "B3LYP-D4 in PySCF, in a C-PCM continuum of water with SMD's radii (but at least 2 Å for metals), then converged the lowest candidates, followed each saddle downhill to both its ends by relaxations in short steps, and gave the vibrations, by differences of its forces. Its basis is def2-SVP on H to F, and def2-TZVP on heavier atoms without the main groups' f functions, with diffuse functions on N, chalcogens and halogens. Every structure, vibration and energy here is from DFT or beyond. ", "energies": "Final energies are single points by PySCF, in the def2-TZVPD basis with density fitting, in SMD's continuum of water at 25 °C, with SMD18's radii for Br and I and at least 2 Å for each metal. Elements past Kr have def2's scalar-relativistic core potentials, and there is no other relativity, no spin–orbit coupling and no counterpoise correction. The second continuum is C-PCM, with 1.2 times the van der Waals radii (1.32 Å for H, and at least 2.4 Å for metals) and no surface tensions. The values in a vacuum are on the same structures. There most ions with two or more negative charges don't bind their last electrons, which only the basis holds in. CCSD(T) is a composite estimate of its basis limit in a vacuum, with ωB97M-V's solvation energy added: Hartree–Fock in quadruple zeta, MP2's correlation extrapolated from triple and quadruple zeta (both by PySCF), and Psi4's DLPNO-CCSD(T) less its local MP2 in triple zeta, with its normal cut-offs, but for a tight one on pairs and looser ones on triples. The bases are jun-cc-pV(n+d)Z for H, B to F and Al to Cl, cc-pwCVnZ for the d block, and aug-cc-pwCVnZ less its highest diffuse shell for the heavier p block, with core potentials from Cu on. The d block's outer cores and the heavier p block's d shells are correlated, and other cores are frozen. On 14 small reactions of ours, the local approximation was 0.014 eV (0.6% of their mean size) from canonical CCSD(T) on average, and at most 0.04 eV (3%), and bound every complex a little too weakly.", "charges_and_bond_orders": "Charges, Wiberg's bond orders (both in intrinsic atomic orbitals) and frontier levels are ωB97M-V's in SMD. Atoms are numbered by their lines in that point's own structure, and angles are in degrees.", "free_energies": "A free energy adds to each method's energy the zero-point and thermal terms of a rigid rotor and harmonic oscillator, with Grimme's free-rotor entropy for soft modes, at 1 mol/L. Each state is the lowest arrangement that was found for it, with no symmetry number or entropy of conformers, so values are for one bond. Changes of conformer and of hydrogen bonds, the moves of protons away from an intermediate's centre or within the reactants' and products' complexes, and a metal's uptake of water are all taken to be fast.", "barriers_and_rates": "The barrier is the largest rise in free energy along the path, from the separate reactants, their complex, or any intermediate that is reached before that rise's top. B3LYP-D4, with estimated thermal terms, judges which minima off the path are so reached. But where such a minimum seemed deep enough to raise the barrier, and its way in lay within about 30 kJ/mol of that top, ωB97M-V at 25 °C settles it for all methods. Every method's barrier is along the path that is lowest by ωB97M-V, which needn't be its own lowest. Rates are Eyring's, with no tunnelling or recrossing. The continuum is that of pure water at 25 °C at every temperature, which is a rough stand-in for a hot or concentrated bath, and its own entropy is counted in the energy. Bringing molecules together costs a gas's entropy here, so a barrier from the separate reactants probably grows too fast with temperature, by roughly 15 kJ/mol in 100 K, and these rates give no reliable activation energy."}, "known_errors": "These calculations missed their check against measurements, in every method. On 31 measured rates of molecules in water, ωB97M-V's barriers are 13 kJ/mol (17%) off on average, which is over a hundredfold in rate. It orders 49 of 53 clearly different pairs of molecules' rates rightly, but its differences are about as far off as the measured ones are large. Against 19 etch rates of Si, Ge and their compounds, each taken as one site's barrier, it's 27 kJ/mol (30%) off, and orders only 16 of 21 clear pairs rightly, so it doesn't predict selectivities. Its 22 activation energies are 30 kJ/mol (51%) too low on average. No molecule tested an oxidation, fluoride's attack on Si, or any bond of Si or Ge but Si–O, and nothing tested HfO₂, ZrO₂, a low-k film or any III–V compound but AlN. For Si–N bonds, ωB97M-V's barriers are 38 kJ/mol (40%) too low on average against six etch rates of silicon nitride, and they wrongly make it faster than silica in dilute HF. In our own tests, three new searches in place of the one, with an earlier and less thorough way of following them up, moved 102 barriers by 4 kJ/mol (6%) on average, 13 of them by over 10, and by at most 26. Converging and vibrating the structures again in a triple-zeta basis on every atom moved 21 smaller cases' barriers by 1.2 kJ/mol (1.4%) on average, and by at most 4. The forces leave out the grid's response. Adding it, on a finer grid, moved 34 structures' free energies by 0.3 kJ/mol on average (0.4% of a typical barrier), and by at most 3.", "separate_reactants": {"about": "The zero of every level is the cluster alone at 1 mol/L, and the etchant together with its waters at 1 mol/L, each in the continuum.", "cluster": {"centre": "Si6", "centre's_charge": 1.9, "centre's_neighbours": [{"atoms": "Si6–N5", "group": "NH(Si), which leaves", "length_ang": 1.709, "bond_order": 0.78, "charge": -1.22, "hydrogen_bonds_accepted": 0}, {"atoms": "Si6–O7", "group": "OH", "length_ang": 1.647, "bond_order": 0.73, "charge": -0.92, "hydrogen_bonds_accepted": 0, "angle_from_the_leaving_atom": 115}, {"atoms": "Si6–O8", "group": "OH", "length_ang": 1.648, "bond_order": 0.73, "charge": -0.92, "hydrogen_bonds_accepted": 0, "angle_from_the_leaving_atom": 113}, {"atoms": "Si6–O9", "group": "OH", "length_ang": 1.64, "bond_order": 0.75, "charge": -0.95, "hydrogen_bonds_accepted": 0, "angle_from_the_leaving_atom": 107}], "highest_filled_eV": -9.417, "lowest_empty_eV": 0.609}, "etchant_with_its_waters": {"molecules": "H₃PO₄ + 3 H₂O", "highest_filled_eV": -11.023, "imaginary_modes_counted_as_real_per_cm": ["14i"]}}, "mechanism": "associative: the centre takes a new group, and the bond breaks afterwards", "lowest_path_found": [{"point": "the reactants' complex", "molecules": "Si₂H₁₁N₄O₃⁺ + H₂PO₄⁻ + 3 H₂O", "free_energy_at_25_C_kJ_per_mol": {"ωB97M-V": -17.7, "PBE0-D3(BJ)": -30.3, "r²SCAN-D4": -30.3, "LC-ωPBE-D3(BJ)": -21.0, "ωB97M-V in C-PCM": -19.3}, "energy_without_thermal_terms_by_ωB97M-V_kJ_per_mol": -97.0, "centre": "Si6", "centre's_charge": 1.9, "centre's_neighbours": [{"atoms": "Si6–N5", "group": "NH(Si), which leaves", "length_ang": 1.722, "bond_order": 0.73, "charge": -1.21, "hydrogen_bonds_accepted": 0}, {"atoms": "Si6–O7", "group": "OH", "length_ang": 1.628, "bond_order": 0.78, "charge": -0.94, "hydrogen_bonds_accepted": 0, "angle_from_the_leaving_atom": 113}, {"atoms": "Si6–O8", "group": "OH", "length_ang": 1.641, "bond_order": 0.74, "charge": -0.91, "hydrogen_bonds_accepted": 1, "angle_from_the_leaving_atom": 111}, {"atoms": "Si6–O9", "group": "OH", "length_ang": 1.643, "bond_order": 0.75, "charge": -0.92, "hydrogen_bonds_accepted": 0, "angle_from_the_leaving_atom": 103}]}, {"point": "saddle 1", "what": "Between the two ends of its descents, Si6–O14 forms.", "unstable_mode_per_cm": "147i", "that_mode_mostly_changes": ["Si6–O14"], "free_energy_at_25_C_kJ_per_mol": {"ωB97M-V": 33.5, "PBE0-D3(BJ)": 30.5, "r²SCAN-D4": 28.7, "LC-ωPBE-D3(BJ)": 30.2, "ωB97M-V in C-PCM": 32.0}, "energy_without_thermal_terms_by_ωB97M-V_kJ_per_mol": -40.0, "centre": "Si6", "centre's_charge": 1.88, "centre's_neighbours": [{"atoms": "Si6–N5", "group": "NH₂(Si), which leaves", "length_ang": 1.842, "bond_order": 0.54, "charge": -0.96, "hydrogen_bonds_accepted": 0}, {"atoms": "Si6–O7", "group": "OH", "length_ang": 1.64, "bond_order": 0.77, "charge": -0.9, "hydrogen_bonds_accepted": 0, "angle_from_the_leaving_atom": 116}, {"atoms": "Si6–O8", "group": "OH", "length_ang": 1.669, "bond_order": 0.68, "charge": -0.93, "hydrogen_bonds_accepted": 0, "angle_from_the_leaving_atom": 92}, {"atoms": "Si6–O9", "group": "OH", "length_ang": 1.632, "bond_order": 0.78, "charge": -0.91, "hydrogen_bonds_accepted": 0, "angle_from_the_leaving_atom": 115}, {"atoms": "Si6–O14", "group": "O(P)", "length_ang": 2.23, "bond_order": 0.25, "charge": -1.04, "hydrogen_bonds_accepted": 0, "angle_from_the_leaving_atom": 79}]}, {"point": "intermediate 1", "what": "an adduct", "molecules": "Si₂H₁₃PN₄O₇ + 3 H₂O", "free_energy_at_25_C_kJ_per_mol": {"ωB97M-V": -6.5, "PBE0-D3(BJ)": -9.1, "r²SCAN-D4": -13.8, "LC-ωPBE-D3(BJ)": -11.8, "ωB97M-V in C-PCM": -2.8}, "energy_without_thermal_terms_by_ωB97M-V_kJ_per_mol": -89.2, "centre": "Si6", "centre's_charge": 1.85, "centre's_neighbours": [{"atoms": "Si6–N5", "group": "NH₂(Si), which leaves", "length_ang": 2.096, "bond_order": 0.34, "charge": -0.96, "hydrogen_bonds_accepted": 0}, {"atoms": "Si6–O7", "group": "OH", "length_ang": 1.674, "bond_order": 0.68, "charge": -0.89, "hydrogen_bonds_accepted": 2, "angle_from_the_leaving_atom": 86}, {"atoms": "Si6–O8", "group": "OH", "length_ang": 1.666, "bond_order": 0.72, "charge": -0.92, "hydrogen_bonds_accepted": 0, "angle_from_the_leaving_atom": 83}, {"atoms": "Si6–O9", "group": "OH", "length_ang": 1.65, "bond_order": 0.74, "charge": -0.92, "hydrogen_bonds_accepted": 1, "angle_from_the_leaving_atom": 85}, {"atoms": "Si6–O12", "group": "O(P)", "length_ang": 1.745, "bond_order": 0.57, "charge": -1.0, "hydrogen_bonds_accepted": 0, "angle_from_the_leaving_atom": 176}]}, {"point": "saddle 2", "what": "Between the two ends of its descents, Si6–N5 breaks.", "unstable_mode_per_cm": "109i", "that_mode_mostly_changes": ["N5–Si6"], "free_energy_at_25_C_kJ_per_mol": {"ωB97M-V": -7.6, "PBE0-D3(BJ)": -7.8, "r²SCAN-D4": -13.7, "LC-ωPBE-D3(BJ)": -8.2, "ωB97M-V in C-PCM": -7.7}, "energy_without_thermal_terms_by_ωB97M-V_kJ_per_mol": -83.8, "note": "By ωB97M-V, with the thermal terms, it lies under a neighbouring minimum, and so is no barrier from that side.", "centre": "Si6", "centre's_charge": 1.89, "centre's_neighbours": [{"atoms": "Si6–N5", "group": "NH₂(Si), which leaves", "length_ang": 2.49, "bond_order": 0.17, "charge": -0.99, "hydrogen_bonds_accepted": 0}, {"atoms": "Si6–O7", "group": "OH", "length_ang": 1.659, "bond_order": 0.7, "charge": -0.89, "hydrogen_bonds_accepted": 2, "angle_from_the_leaving_atom": 81}, {"atoms": "Si6–O8", "group": "OH", "length_ang": 1.646, "bond_order": 0.74, "charge": -0.91, "hydrogen_bonds_accepted": 0, "angle_from_the_leaving_atom": 77}, {"atoms": "Si6–O9", "group": "OH", "length_ang": 1.634, "bond_order": 0.77, "charge": -0.92, "hydrogen_bonds_accepted": 1, "angle_from_the_leaving_atom": 80}, {"atoms": "Si6–O12", "group": "O(P)", "length_ang": 1.696, "bond_order": 0.63, "charge": -1.0, "hydrogen_bonds_accepted": 0, "angle_from_the_leaving_atom": 177}]}, {"point": "the products' complex", "molecules": "SiH₄PO₇⁻ + SiH₉N₄⁺ + 3 H₂O", "free_energy_at_25_C_kJ_per_mol": {"ωB97M-V": -53.0, "PBE0-D3(BJ)": -61.8, "r²SCAN-D4": -64.9, "LC-ωPBE-D3(BJ)": -57.0, "ωB97M-V in C-PCM": -54.1}, "energy_without_thermal_terms_by_ωB97M-V_kJ_per_mol": -126.6, "centre": "Si6", "centre's_charge": 1.93, "centre's_neighbours": [{"atoms": "Si6–N5", "group": "NH₂(Si), which leaves", "length_ang": 3.781, "bond_order": 0, "charge": -1.01, "hydrogen_bonds_accepted": 1}, {"atoms": "Si6–O7", "group": "OH", "length_ang": 1.623, "bond_order": 0.79, "charge": -0.94, "hydrogen_bonds_accepted": 0}, {"atoms": "Si6–O8", "group": "OH", "length_ang": 1.639, "bond_order": 0.73, "charge": -0.91, "hydrogen_bonds_accepted": 1}, {"atoms": "Si6–O9", "group": "OH", "length_ang": 1.615, "bond_order": 0.8, "charge": -0.93, "hydrogen_bonds_accepted": 0}, {"atoms": "Si6–O12", "group": "O(P)", "length_ang": 1.658, "bond_order": 0.65, "charge": -0.99, "hydrogen_bonds_accepted": 0}]}], "barrier": {"at_25_C_kJ_per_mol": {"ωB97M-V": 51.2, "PBE0-D3(BJ)": 60.8, "r²SCAN-D4": 59.0, "LC-ωPBE-D3(BJ)": 51.2, "ωB97M-V in C-PCM": 51.3}, "range_over_the_methods_kJ_per_mol": 9.6, "that_range_as_percent_of_ωB97M-V's_barrier": 19, "by_ωB97M-V_it_runs": "from the reactants' complex to saddle 1", "its_parts_by_ωB97M-V_kJ_per_mol": {"energy_in_a_vacuum": 46.6, "the_continuum": 10.4, "zero_point_energy": -3.6, "thermal_enthalpy": 0.4, "minus_T_times_entropy": -2.7}, "the_same_rise_by_the_structures'_B3LYP-D4_kJ_per_mol": 66.4}, "rates": [{"celsius": 25, "barrier_by_ωB97M-V_kJ_per_mol": 51.2, "log10_of_the_rate_per_second_with_1_mol_per_L_of_etchant": {"ωB97M-V": 3.8, "PBE0-D3(BJ)": 2.1, "r²SCAN-D4": 2.5, "LC-ωPBE-D3(BJ)": 3.8, "ωB97M-V in C-PCM": 3.8}, "log10_of_the_dilute_rate_constant_from_the_separate_reactants_by_ωB97M-V_L_per_mol_s": 6.9}, {"celsius": 80, "barrier_by_ωB97M-V_kJ_per_mol": 51.0, "log10_of_the_rate_per_second_with_1_mol_per_L_of_etchant": {"ωB97M-V": 5.3, "PBE0-D3(BJ)": 3.9, "r²SCAN-D4": 4.2, "LC-ωPBE-D3(BJ)": 5.3, "ωB97M-V in C-PCM": 5.3}}, {"celsius": 160, "barrier_by_ωB97M-V_kJ_per_mol": 62.1, "log10_of_the_rate_per_second_with_1_mol_per_L_of_etchant": {"ωB97M-V": 5.5, "PBE0-D3(BJ)": 5.7, "r²SCAN-D4": 5.9, "LC-ωPBE-D3(BJ)": 5.9, "ωB97M-V in C-PCM": 5.6}}], "another_path": {"mechanism": "associative: the centre takes a new group, and the bond breaks afterwards", "points": ["the reactants' complex", {"point": "saddle 3", "what": "Between the two ends of its descents, Si6–O14 forms.", "unstable_mode_per_cm": "109i", "that_mode_mostly_changes": ["Si6–O14"], "free_energy_at_25_C_kJ_per_mol": {"ωB97M-V": 10.7, "PBE0-D3(BJ)": 12.0, "r²SCAN-D4": 7.5, "LC-ωPBE-D3(BJ)": 10.4, "ωB97M-V in C-PCM": 12.7}, "energy_without_thermal_terms_by_ωB97M-V_kJ_per_mol": -76.4, "centre": "Si6", "centre's_charge": 1.87, "centre's_neighbours": [{"atoms": "Si6–N5", "group": "NH(Si), which leaves", "length_ang": 1.719, "bond_order": 0.75, "charge": -1.19, "hydrogen_bonds_accepted": 0}, {"atoms": "Si6–O7", "group": "OH", "length_ang": 1.678, "bond_order": 0.68, "charge": -0.94, "hydrogen_bonds_accepted": 0, "angle_from_the_leaving_atom": 102}, {"atoms": "Si6–O8", "group": "OH", "length_ang": 1.651, "bond_order": 0.74, "charge": -0.9, "hydrogen_bonds_accepted": 0, "angle_from_the_leaving_atom": 119}, {"atoms": "Si6–O9", "group": "OH", "length_ang": 1.676, "bond_order": 0.66, "charge": -0.86, "hydrogen_bonds_accepted": 2, "angle_from_the_leaving_atom": 117}, {"atoms": "Si6–O14", "group": "O(P)", "length_ang": 2.309, "bond_order": 0.19, "charge": -1.03, "hydrogen_bonds_accepted": 0, "angle_from_the_leaving_atom": 77}]}, {"point": "intermediate 2", "what": "an adduct", "molecules": "Si₂H₁₃PN₄O₇ + 3 H₂O", "free_energy_at_25_C_kJ_per_mol": {"ωB97M-V": 4.9, "PBE0-D3(BJ)": 5.0, "r²SCAN-D4": 0.2, "LC-ωPBE-D3(BJ)": 2.7, "ωB97M-V in C-PCM": 7.6}, "energy_without_thermal_terms_by_ωB97M-V_kJ_per_mol": -87.0, "centre": "Si6", "centre's_charge": 1.82, "centre's_neighbours": [{"atoms": "Si6–N5", "group": "NH(Si), which leaves", "length_ang": 1.741, "bond_order": 0.72, "charge": -1.19, "hydrogen_bonds_accepted": 0}, {"atoms": "Si6–O7", "group": "OH", "length_ang": 1.744, "bond_order": 0.61, "charge": -0.96, "hydrogen_bonds_accepted": 0, "angle_from_the_leaving_atom": 91}, {"atoms": "Si6–O8", "group": "OH", "length_ang": 1.683, "bond_order": 0.7, "charge": -0.92, "hydrogen_bonds_accepted": 0, "angle_from_the_leaving_atom": 123}, {"atoms": "Si6–O9", "group": "OH", "length_ang": 1.711, "bond_order": 0.63, "charge": -0.85, "hydrogen_bonds_accepted": 2, "angle_from_the_leaving_atom": 119}, {"atoms": "Si6–O14", "group": "O(P)", "length_ang": 1.855, "bond_order": 0.42, "charge": -0.99, "hydrogen_bonds_accepted": 0, "angle_from_the_leaving_atom": 86}]}, {"point": "saddle 4", "what": "Between the two ends of its descents, H35 moves from O17 to N5.", "unstable_mode_per_cm": "893i", "that_mode_mostly_changes": ["N5–H35", "O17–H35"], "free_energy_at_25_C_kJ_per_mol": {"ωB97M-V": 37.7, "PBE0-D3(BJ)": 27.5, "r²SCAN-D4": 21.4, "LC-ωPBE-D3(BJ)": 25.9, "ωB97M-V in C-PCM": 48.5}, "energy_without_thermal_terms_by_ωB97M-V_kJ_per_mol": -41.0, "centre": "Si6", "centre's_charge": 1.83, "centre's_neighbours": [{"atoms": "Si6–N5", "group": "NH(Si), which leaves", "length_ang": 1.822, "bond_order": 0.57, "charge": -1.09, "hydrogen_bonds_accepted": 1}, {"atoms": "Si6–O7", "group": "OH", "length_ang": 1.666, "bond_order": 0.74, "charge": -0.93, "hydrogen_bonds_accepted": 0, "angle_from_the_leaving_atom": 120}, {"atoms": "Si6–O8", "group": "OH", "length_ang": 1.674, "bond_order": 0.72, "charge": -0.91, "hydrogen_bonds_accepted": 0, "angle_from_the_leaving_atom": 120}, {"atoms": "Si6–O9", "group": "OH", "length_ang": 1.751, "bond_order": 0.57, "charge": -0.91, "hydrogen_bonds_accepted": 1, "angle_from_the_leaving_atom": 88}, {"atoms": "Si6–O14", "group": "O(P)", "length_ang": 1.84, "bond_order": 0.46, "charge": -1.0, "hydrogen_bonds_accepted": 0, "angle_from_the_leaving_atom": 85}], "other_changing_bonds": [{"atoms": "N5–H35", "length_ang": 1.342, "bond_order": 0.38}, {"atoms": "O17–H35", "length_ang": 1.185, "bond_order": 0.46}]}, "intermediate 1", "saddle 2", "the products' complex"], "barrier_at_25_C_kJ_per_mol": {"ωB97M-V": 55.4, "PBE0-D3(BJ)": 57.7, "r²SCAN-D4": 51.7, "LC-ωPBE-D3(BJ)": 46.9, "ωB97M-V in C-PCM": 67.8}}, "net_reaction": {"about": "That bond's reaction with the neutral reagent, between separate molecules in the continuum with no explicit water, each at 1 mol/L but for water, which is pure. Against eight measured equilibria, ωB97M-V's net reactions are 28 kJ/mol (109%) too favourable for the four in which HF replaces a borate's OH, and 6 (47%) off on average for the rest.", "smiles": "N[Si](N)(N)N[Si](O)(O)O + O=P(O)(O)O >> N[Si](N)(N)N + O=P(O)(O)O[Si](O)(O)O", "free_energy_at_25_C_kJ_per_mol": {"ωB97M-V": -25.2, "PBE0-D3(BJ)": -18.2, "r²SCAN-D4": -23.3, "LC-ωPBE-D3(BJ)": -20.7, "CCSD(T)": -26.9, "ωB97M-V in C-PCM": -33.3}, "energy_without_thermal_terms_by_ωB97M-V_kJ_per_mol": -20.4}, "other_saddles_or_held_points": {"about": "These are the structures' own B3LYP-D4 energies, with no thermal terms, above the reactants' complex. None is on the paths above.", "list": [{"between": ["the reactants' complex", "an adduct"], "is_a_saddle": true, "energy_kJ_per_mol": 74.2, "changing_bonds_ang": ["Si–O 2.28"]}]}, "starts_in_the_search": 9465, "series": ["Si(OH)₃ bound to N, in which what changes is the group that leaves", "Si(OH)₃–NHSi(NH₂)₃ with each etchant"], "structures_ang": {"the separate cluster": ["N 1.763 0.544 -0.023", "Si 0.599 -0.499 -0.801", "N 1.104 -2.065 -0.318", "N 0.440 -0.569 -2.503", "N -0.921 0.136 -0.244", "Si -1.335 0.807 1.272", "O -2.406 -0.082 2.153", "O -2.198 2.204 1.144", "O 0.063 1.005 2.107", "H 2.720 0.196 0.034", "H 1.791 1.512 -0.347", "H 1.429 -2.224 0.634", "H 0.610 -2.883 -0.667", "H 1.165 -1.007 -3.067", "H -0.014 0.184 -3.014", "H -1.711 -0.051 -0.864", "H -2.151 -0.990 2.373", "H -1.815 2.913 0.607", "H 0.865 0.871 1.525"], "the reactants' complex": ["N 2.383 -2.919 1.266", "Si 1.148 -1.793 1.015", "N 0.845 -1.591 -0.787", "N -0.404 -2.319 1.559", "N 1.617 -0.280 1.630", "Si 0.963 1.312 1.651", "O -0.632 1.327 1.980", "O 1.253 2.081 0.230", "O 1.796 2.029 2.872", "O -2.432 1.283 0.012", "P -2.647 -0.116 -0.512", "O -2.725 -1.147 0.695", "O -4.144 -0.126 -1.083", "O -1.668 -0.616 -1.543", "O 2.212 0.619 -1.957", "O -0.259 1.121 -3.160", "O -0.809 3.055 -1.167", "H 2.194 -3.919 1.248", "H 3.356 -2.717 1.042", "H 1.500 -0.899 -1.225", "H -0.117 -1.241 -1.027", "H -0.520 -2.295 2.575", "H -0.686 -3.249 1.238", "H 2.513 -0.335 2.121", "H -1.310 1.337 1.250", "H 0.508 2.534 -0.252", "H 1.722 2.989 2.974", "H 0.964 -2.477 -1.294", "H -1.832 -1.515 1.001", "H -4.398 -0.956 -1.522", "H 1.412 0.792 -2.508", "H 2.041 1.166 -1.159", "H -0.418 1.956 -2.674", "H -0.790 0.469 -2.643", "H -1.121 3.967 -1.071", "H -1.513 2.472 -0.775"], "saddle 1": ["N -2.059 2.601 1.763", "Si -2.285 1.438 0.568", "N -3.864 1.478 -0.028", "N -0.883 1.512 -0.444", "N -2.203 -0.294 1.228", "Si -2.157 -1.742 0.092", "O -2.130 -3.214 0.815", "O -3.785 -1.609 -0.253", "O -1.517 -1.459 -1.382", "O 2.496 -1.808 0.977", "P 1.269 -1.195 0.380", "O 1.208 -1.371 -1.209", "O 1.340 0.375 0.627", "O -0.063 -1.743 0.857", "O 2.725 0.162 -2.632", "O 4.747 -0.325 1.109", "O 4.449 1.405 -0.970", "H -2.797 2.864 2.412", "H -1.138 2.893 2.082", "H -4.265 2.332 -0.407", "H -4.290 0.639 -0.420", "H -0.610 2.461 -0.710", "H -0.919 0.946 -1.294", "H -1.384 -0.363 1.844", "H -1.250 -3.472 1.130", "H -4.141 -2.188 -0.940", "H -3.023 -0.409 1.840", "H 3.939 -0.903 1.068", "H -0.539 -1.475 -1.487", "H 0.528 0.864 0.263", "H 3.267 -0.332 -3.266", "H 1.831 -0.783 -1.762", "H 5.496 -0.925 0.979", "H 4.577 0.798 -0.194", "H 4.056 2.210 -0.598", "H 3.373 0.631 -2.037"], "intermediate 1": ["N -2.325 -1.783 3.507", "Si -1.241 -0.944 2.536", "N 0.139 -0.473 3.347", "N -2.247 0.452 1.889", "N -0.713 -1.637 0.989", "Si 0.594 -0.622 -0.297", "O -0.472 0.663 -0.171", "O 0.200 -1.864 -1.334", "O 1.724 -0.852 0.884", "O 1.877 1.591 -3.481", "P 1.992 1.627 -1.887", "O 1.662 0.148 -1.442", "O 0.930 2.542 -1.309", "O 3.424 1.954 -1.561", "O -0.503 0.761 -4.321", "O -2.314 0.503 -2.270", "O 4.172 0.298 0.454", "H -2.008 -2.509 4.147", "H -3.312 -1.883 3.277", "H 0.155 -0.160 4.314", "H 1.018 -0.358 2.843", "H -3.185 0.181 1.563", "H -1.727 0.838 1.067", "H -1.524 -1.879 0.407", "H -0.074 1.506 -0.548", "H 0.625 -1.780 -2.201", "H 2.611 -0.444 0.716", "H 0.974 1.291 -3.802", "H -2.901 1.273 -2.237", "H -2.379 1.204 2.578", "H -1.160 0.665 -3.585", "H -0.427 -0.125 -4.708", "H -1.760 0.569 -1.461", "H -0.242 -2.534 1.156", "H 4.447 0.836 1.211", "H 3.969 0.950 -0.269"], "saddle 2": ["N -2.369 -1.661 3.716", "Si -1.275 -1.021 2.598", "N 0.147 -0.553 3.350", "N -2.230 0.387 1.879", "N -0.832 -1.806 1.116", "Si 0.696 -0.594 -0.431", "O -0.449 0.588 -0.227", "O 0.222 -1.897 -1.319", "O 1.726 -0.866 0.808", "O 1.894 1.721 -3.516", "P 2.012 1.691 -1.928", "O 1.707 0.169 -1.559", "O 0.928 2.537 -1.295", "O 3.436 2.010 -1.573", "O -0.461 0.897 -4.387", "O -2.273 0.492 -2.362", "O 4.129 0.340 0.477", "H -2.065 -2.346 4.406", "H -3.362 -1.758 3.510", "H 0.200 -0.189 4.296", "H 0.999 -0.441 2.803", "H -3.171 0.130 1.552", "H -1.693 0.725 1.049", "H -1.614 -2.036 0.498", "H -0.082 1.466 -0.555", "H 0.563 -1.895 -2.227", "H 2.620 -0.438 0.708", "H 0.992 1.423 -3.851", "H -2.877 1.247 -2.294", "H -2.348 1.169 2.535", "H -1.117 0.750 -3.659", "H -0.365 0.034 -4.818", "H -1.736 0.521 -1.540", "H -0.293 -2.665 1.246", "H 4.387 0.872 1.245", "H 3.955 0.996 -0.248"], "the products' complex": ["N 0.314 -4.485 0.233", "Si 0.340 -2.870 -0.285", "N 1.911 -2.280 -0.122", "N -0.903 -2.079 0.806", "N -0.221 -2.371 -1.845", "Si 0.084 1.364 -1.340", "O 0.784 2.733 -1.859", "O -1.504 1.554 -0.981", "O 0.238 0.255 -2.504", "O 2.517 0.808 1.890", "P 0.957 1.039 1.592", "O 0.860 0.807 0.016", "O 0.226 -0.056 2.299", "O 0.577 2.464 1.905", "O -1.941 3.146 1.120", "O 1.370 4.394 0.165", "O -2.957 -0.772 -0.649", "H -0.560 -4.957 0.458", "H 1.007 -5.145 -0.114", "H 2.500 -2.563 0.657", "H 2.161 -1.355 -0.465", "H -1.314 -2.738 1.476", "H -1.699 -1.633 0.289", "H 0.279 -2.796 -2.629", "H -1.954 4.087 0.886", "H -1.745 2.179 -0.239", "H 0.057 -0.704 -2.262", "H 1.036 3.411 -1.172", "H 2.318 4.575 0.255", "H -0.466 -1.310 1.384", "H 3.096 1.511 1.551", "H -1.047 2.988 1.515", "H 1.156 3.753 0.889", "H -1.223 -2.476 -2.019", "H -3.742 -0.576 -0.117", "H -2.514 0.099 -0.783"], "saddle 3": ["N -0.249 1.104 3.641", "Si 0.146 0.494 2.100", "N 1.633 -0.606 2.346", "N 0.636 1.852 1.178", "N -1.159 -0.504 1.649", "Si -1.530 -1.468 0.275", "O -3.050 -2.068 0.656", "O -0.721 -2.887 0.042", "O -1.979 -0.647 -1.116", "O 2.941 -1.196 -0.151", "P 1.825 -0.685 -1.009", "O 2.273 0.732 -1.589", "O 1.637 -1.647 -2.263", "O 0.497 -0.523 -0.299", "O 0.338 1.876 -2.994", "O -0.526 -0.758 -3.478", "O -1.355 2.113 -0.920", "H -0.760 0.542 4.318", "H 0.341 1.791 4.104", "H 2.309 -0.162 2.979", "H 1.359 -1.489 2.794", "H 0.782 2.719 1.694", "H 1.332 1.755 0.442", "H -1.934 -0.466 2.313", "H -3.095 -2.727 1.364", "H 0.226 -2.816 -0.137", "H -2.918 -0.761 -1.333", "H 2.156 -0.862 1.478", "H 1.580 1.198 -2.146", "H 0.823 -1.391 -2.806", "H 0.495 2.690 -3.494", "H -0.314 2.099 -2.272", "H -1.100 -0.770 -2.677", "H -0.258 0.183 -3.543", "H -1.647 1.179 -0.989", "H -0.729 2.105 -0.156"], "intermediate 2": ["N -0.247 1.548 3.583", "Si 0.169 0.786 2.127", "N 1.728 -0.204 2.433", "N 0.615 2.001 1.005", "N -1.024 -0.350 1.737", "Si -1.193 -1.384 0.347", "O -2.681 -2.045 0.972", "O -0.402 -2.863 0.209", "O -1.916 -0.761 -1.072", "O 2.735 -1.441 0.005", "P 1.707 -0.911 -0.935", "O 2.231 0.459 -1.540", "O 1.477 -1.900 -2.143", "O 0.360 -0.583 -0.276", "O 0.432 1.617 -3.076", "O -0.583 -0.986 -3.453", "O -1.357 2.011 -1.116", "H -0.775 1.070 4.308", "H 0.299 2.319 3.962", "H 2.481 0.390 2.804", "H 1.561 -0.932 3.138", "H 0.752 2.939 1.383", "H 1.326 1.804 0.301", "H -1.792 -0.410 2.404", "H -3.095 -2.728 0.426", "H -0.926 -3.605 0.543", "H -2.871 -0.918 -1.105", "H 2.122 -0.690 1.596", "H 1.585 0.932 -2.154", "H 0.694 -1.620 -2.731", "H -0.252 1.896 -2.404", "H 0.653 2.404 -3.596", "H -1.159 -0.926 -2.651", "H -0.271 -0.064 -3.574", "H -1.634 1.067 -1.114", "H -0.748 2.079 -0.341"], "saddle 4": ["N 2.624 0.525 1.593", "Si 1.700 1.140 0.322", "N 0.341 2.053 1.165", "N 2.649 2.215 -0.573", "N 0.888 0.126 -0.854", "Si 0.327 -1.564 -0.466", "O -1.275 -1.978 -0.665", "O 1.411 -2.674 0.164", "O 0.711 -1.999 -2.118", "O -0.889 -2.052 3.286", "P -1.108 -0.805 2.281", "O -0.949 0.492 3.034", "O -2.449 -1.069 1.632", "O 0.032 -0.889 1.220", "O -3.154 0.864 -0.151", "O -1.005 -0.622 -3.769", "O -1.174 1.199 -1.839", "H 2.224 -0.111 2.276", "H 3.622 0.374 1.465", "H -0.137 1.503 1.934", "H -0.401 2.354 0.520", "H 3.269 2.887 -0.126", "H 2.412 2.490 -1.523", "H 1.446 0.098 -1.713", "H -1.858 -1.769 0.097", "H 1.442 -2.669 1.131", "H 0.594 -2.940 -2.305", "H 0.707 2.909 1.598", "H -0.084 -1.978 3.826", "H -2.927 0.182 0.536", "H -3.344 1.675 0.345", "H -1.954 1.069 -1.207", "H -0.392 -1.194 -3.235", "H -1.788 -1.170 -3.931", "H -0.212 0.735 -1.325", "H -1.300 0.592 -2.626"]}, "run_times": ["search by a learned potential (OrbMol-v2) plus a model of solvation (36 atoms): 1,135 s on 32 vCPUs (AMD EPYC).", "convergence of saddles, with the descents to their ends, by B3LYP-D4 in C-PCM water, in PySCF, 7 runs (36 atoms): 1,252 to 2,291 s each on 16 vCPUs (AMD EPYC, Intel Xeon).", "relaxation of the lowest candidates by B3LYP-D4 in C-PCM water, in PySCF, 5 runs (36 atoms): 157 to 1,266 s each on 16 vCPUs (AMD EPYC, Intel Xeon).", "vibrations by B3LYP-D4 in C-PCM water, in PySCF, 16 runs (36 atoms): 678 to 1,287 s each on 32 vCPUs (AMD EPYC, Intel Xeon).", "def2-TZVPD single points in PySCF, in four functionals in SMD water, and in ωB97M-V also in C-PCM and a vacuum, 10 runs (36 atoms): 1,172 to 1,791 s each on 8 vCPUs (AMD EPYC).", "search by a learned potential (OrbMol-v2) plus a model of solvation, 4 runs (13 to 19 atoms): 160 to 428 s each on 16 vCPUs (AMD EPYC, Intel Xeon).", "relaxation of the lowest candidates by B3LYP-D4 in C-PCM water, in PySCF, 2 runs (14 to 19 atoms): 173 to 229 s each on 8 vCPUs (Intel Xeon).", "vibrations by B3LYP-D4 in C-PCM water, in PySCF, 3 runs (14 to 19 atoms): 196 to 311 s each on 16 vCPUs (AMD EPYC).", "relaxation of the lowest candidates by B3LYP-D4 in C-PCM water, in PySCF, 3 runs (8 to 17 atoms): 66 to 276 s each on 4 vCPUs (AMD EPYC).", "search by a learned potential (OrbMol-v2) plus a model of solvation (8 atoms): 161 s on 4 vCPUs (AMD EPYC).", "vibrations by B3LYP-D4 in C-PCM water, in PySCF, 2 runs (8 to 13 atoms): 79 to 189 s each on 4 vCPUs (AMD EPYC).", "def2-TZVPD single points in PySCF, in four functionals in SMD water, and in ωB97M-V also in C-PCM and a vacuum, 5 runs (8 to 19 atoms): 142 to 401 s each on 4 vCPUs (AMD EPYC)."]}